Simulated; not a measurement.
{"formula": "SmAuAs2", "space_group": "Pnma", "property": "Mössbauer parameters", "of": {"nucleus": "197Au"}, "method": {"name": "r²SCAN", "program": "our DFT code", "known_error": "Those of linear gold(I) were 11 to 38% too small, and those of square-planar gold(III) up to 1.9 mm/s off, most of all where the measured one is near zero."}, "notes": ["Spin–orbit coupling is left out, which can move the gradients at and beside Au. In our tests it moved some heavy elements' by next to nothing, and Bi's in Bi₂Se₃ by over half.", "The remaining notes are on the crystal's structure and ground state.", "Sm is calculated as trivalent, with its 4f electrons held in the core, so their moment and levels are left out. Its PAW file is pslibrary's, regenerated with an added f projector that was set by agreement with VASP.", "The ground state's values with spin–orbit coupling are our DFT code's without it, plus the changes that VASP finds in r²SCAN, since our DFT code can't add it with our PAW files that hold 4f electrons in the core."], "structure": {"cell": {"a": 20.801, "b": 4.009, "c": 4.1}, "sites": [["Sm", "4c", 0.1164, 0.25, 0.225], ["Au", "4c", 0.2443, 0.25, 0.6618], ["As", "4c", 0.0023, 0.25, 0.6979], ["As", "4c", 0.3427, 0.25, 0.2327]], "relaxed_in": "r²SCAN", "starting_structure": "a calculated one from the Materials Project"}, "values": {"sites": {"Au": {"isomer_shift_mm_per_s": null, "quadrupole_splitting_mm_per_s": 1.27, "Vzz_1e21_V_per_m2": 12.0, "asymmetry": 0.08, "Vzz_axis": "at 85° to its shortest bond (to As)"}}}, "ground_state": {"method": "r²SCAN", "program": "our DFT code", "energy_above_hull_meV_per_atom": 56, "magnetic_order_without_4f_moments": "none"}, "notes_on_the_results": {"notes": ["The parameters are for atoms at rest. Velocities are for the γ ray of 77.3 keV. The splitting has the sign of eQVzz, for the ground level's tabulated quadrupole moment Q of +547 mb (Stone, IAEA, INDC(NDS)-0833, 2021).", "At Au the isomer shift comes out as −0.11 mm/s.", "By Löwdin's projections in our DFT code, Au's d orbitals hold 9.69 electrons, and dxy + dx²−y² − (dxz + dyz)/2 − dz² is −0.01, with z along the axis of Vzz. These counts move charge from anions to cations, so they compare only between sites with like neighbours, and to about 0.03 electron. A positive imbalance makes Vzz more positive, but uneven p orbitals, which aren't counted, often outweigh it.", "The isomer shift is against a source in Pt, from the density at the nucleus by a straight line that is fitted to the measured shifts of 12 sites. It misses those by nearly a fifth of their range, so the shift isn't given as a value. Any hyperfine field from the 4f moments of Sm is left out."]}, "run_times": {"this_property": ["Our DFT code, r²SCAN single point with electric field gradients (16 atoms, 624 k-points): 2.2 min on 4 vCPUs (Intel Xeon).", "Our DFT code, r²SCAN single point with electric field gradients on a coarser k-mesh as a check (16 atoms, 264 k-points): 3.3 min on 4 vCPUs (Intel Xeon).", "Our DFT code, r²SCAN single point (16 atoms, 264 k-points): 24 s on 16 vCPUs (AMD EPYC).", "Together these used 29 vCPU-minutes."]}}